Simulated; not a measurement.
{"formula": "SrSn4", "space_group": "Imma", "property": "electric field gradients and quadrupole couplings", "method": {"name": "r²SCAN", "program": "dft", "known_error": "In our tests on 74 crystals, 83 quadrupole couplings of various elements lay typically 10% from the measured ones, and within 25% four times in five, though small ones can be far off."}, "notes": ["The gradients are for atoms at rest. Vzz is the tensor's principal value of largest size. A coupling is the size of eQVzz/h, for the isotope's tabulated quadrupole moment Q (Stone, IAEA, INDC(NDS)-0833, 2021). A site's number counts its element's sites in the structure's order.", "Spin–orbit coupling is left out, which can move the gradients at and beside Sn. In our tests it moved some heavy elements' by next to nothing, and Bi's in Bi₂Se₃ by over half.", "The remaining notes are on the crystal's structure and ground state.", "r²SCAN puts grey tin, the reference for Sn, about 0.1 eV per atom too far below white tin, the metal (against the real difference in Mehl et al., arXiv:2010.07168). So a metal's formation energy can be about 0.1 eV too high for each Sn atom, as our fit to measured intermetallics also finds, with a wide scatter. That changes its energy above the hull only where elemental Sn is a competing phase."], "caution": "Some of these results are doubtful; see the notes after them.", "structure": {"cell": {"a": 4.838, "b": 7.06, "c": 16.993}, "sites": [["Sr", "4e", 0, 0.25, 0.3782], ["Sn", "4a", 0, 0, 0], ["Sn", "4e", 0, 0.25, 0.5857], ["Sn", "8h", 0, 0.0459, 0.8074]], "relaxed_in": "r²SCAN", "starting_structure": "a calculated one from the Alexandria database"}, "values": {"sites": {"Sr": {"Vzz_1e21_V_per_m2": 1.91, "asymmetry": 0.29, "Vzz_axis": "along c (towards a neighbouring Sn)", "isotope": "87Sr", "quadrupole_coupling_size_MHz": 14.1, "highest_NQR_line_MHz": 2.33}, "Sn1": {"Vzz_1e21_V_per_m2": 7.95, "asymmetry": 0.47}, "Sn2": {"Vzz_1e21_V_per_m2": 8.11, "asymmetry": 0.75}, "Sn3": {"Vzz_1e21_V_per_m2": -9.77, "asymmetry": 0.94}}}, "ground_state": {"method": "r²SCAN", "program": "dft", "energy_above_hull_meV_per_atom": 90, "magnetic_order": "none"}, "notes_on_the_results": {"notes": ["At Sn1, Sn2 and Sn3, a coarser mesh of k-points may change the gradient by up to a quarter, or by 0.04 × 10²¹ V/m² where it is small.", "Where the asymmetry is near 1, Vzz's sign and axis say little.", "The remaining notes are on the crystal's structure and ground state.", "Another structure of this formula, a measured one (COD 4312755) in space group Cmcm, lies 21 meV per atom below the crystal."]}, "run_times": {"this_property": ["r²SCAN single point with electric field gradients, 2 runs (10 atoms): 16 s (800 k-points) and 25 s (1,536 k-points) on 16 vCPUs (AMD EPYC)."]}}